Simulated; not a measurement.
{"reaction": "GeF(OH)3 → Ge(OH)3 + F", "what": "Loss of F from fluorotrihydroxygermane as a radical, in the gas", "ligands": {"OH": "hydroxo"}, "about": "Each species is calculated as one uncharged molecule in vacuum, in its lowest form found, whatever its form in a real solid, liquid or vapour. Molecules are chosen to fill series, and some have never been made.", "series": ["Loss of F from MF(OH)3 as a radical, in the gas", "Loss of X from Ge(OH)3X as a radical, in the gas", "Loss of F from GeFZ3 as a radical, in the gas", "Loss of F from GeFₙ(OH)₄₋ₙ as a radical, in the gas"], "method": {"program": "The DFT code, in Gaussian basis sets, with all electrons and scalar relativity (X2C).", "structures": "Shapes, conformers and spins were searched with the learned potential OrbMol-v2. The lowest few of each spin were then relaxed in PBE0-D3(BJ), which also gave the harmonic vibrations. That used x2c-TZVPPall on C and H, and the energies' basis on other atoms.", "energies": "Single points on those structures, each with a search for lower electronic states, in x2c-TZVPPall (quadruple zeta from K on) with added diffuse functions, and with no counterpoise correction. Open shells are unrestricted, and so is a singlet where that lowers it. Each species has the spin that is lowest in ωB97M-V, which is the main method. ωB97M(2) is a double hybrid.", "CCSD(T)": "On restricted Hartree–Fock orbitals, in x2c-TZVPPall, plus MP2's change on going to x2c-QZVPPall with added diffuse functions. Hf to Hg instead have cc-pwCVTZ-PP and cc-pwCVQZ-PP, with core potentials. The valence is correlated, with any shells just under it, and the rest is frozen. It isn't extrapolated to a complete basis.", "thermal_terms": "An ideal gas at 1 bar, of rigid rotors with PBE0-D3(BJ)'s unscaled harmonic vibrations. The entropy of modes under about 100 cm⁻¹ is damped by Grimme's formula. Only one conformer counts, so entropies and free energies of floppy molecules are rough. All the methods share these terms, and the spin–orbit shift.", "charges_and_bond_orders": "Intrinsic charges and spin populations come from the DFT code's own form of intrinsic atomic orbitals, and bond orders are Wiberg–Mayer indices in similar orbitals.", "spin_orbit_coupling": "Only degenerate radicals' first-order lowering is counted, from their PBE0 orbitals, or for a free atom from the DFT code's built-in PBE atom."}, "check_against_measurements": "On 36 measured main-group bond enthalpies (nearly all to H, halogens or alkyls, and none of them to Ga or In), ωB97M-V is off by a mean of 10 kJ/mol (3.1%), and passes the marks that were set beforehand. Its changes between like molecules are 18% off, and 40 of the 40 clear ones have the right sign. The other methods' mean errors are PBE0-D3(BJ) 4.7% on 39, r²SCAN-D4 5.4% on 39, ωB97M(2) 3.3%, CCSD(T) 3.3% on 38. Cases that the two ωB97M functionals were probably fitted to don't count for those.", "check_of_the_search": "Of 139 random reactions that were searched again, with 2.5 times the effort and other random starts, 0 of 263 species and 2 of 32 saddles came out over 4 kJ/mol lower. The largest fall in a barrier was 41 kJ/mol (13%). The reaction enthalpies moved by a mean of 0.1 kJ/mol (0.04%). That leaves out 1 whose repeat hadn't ended.", "products_less_reactants": {"enthalpy_at_298_K_kJ_per_mol": {"ωB97M-V": 530.0, "PBE0-D3(BJ)": 517.6, "r²SCAN-D4": 521.8, "ωB97M(2)": 536.5, "CCSD(T)": 542.8}, "agreement": "The 5 values agree on its sign. They span 25 kJ/mol, or 5% of ωB97M-V's.", "its_parts_kJ_per_mol": {"ωB97M-V electronic energy": 537.5, "spin–orbit shift": -1.7, "PBE0-D3(BJ) zero-point energy": -9.7, "heating to 298 K": 3.9}, "PBE0-D3(BJ)_entropy_at_298_K_J_per_mol_K": 135, "ωB97M-V_Gibbs_energy_at_1_bar_kJ_per_mol": {"298 K": 490, "500 K": 462, "700 K": 434}, "D3(BJ)_dispersion's_part_of_PBE0's_value_kJ_per_mol": 1.8}, "the_broken_bond_in_PBE0-D3(BJ)": {"ligand": "F", "distances_Å": {"Ge–F": 1.724}, "bond_order": 0.63, "relaxed_force_constant_N_per_m": 413, "ligand's_intrinsic_charge_e": -0.56, "ligand's_Bader_charge_e": -0.73, "electronic_energy_to_part_the_unrelaxed_fragments_kJ_per_mol": 536, "their_relaxation_afterwards_kJ_per_mol": {"the rest": -12, "the ligand": 0}}, "ceilings_on_the_rate": {"method": "A rough ceiling, as no path was searched: the equilibrium constant, times the rate at which the two products would rejoin if every collision of hard spheres 5 Å across did so, and at most kT/h. A barrier to rejoining, a change of spin or the need to line up makes the real rate lower, perhaps by powers of ten. It's the forward rate alone, in the high-pressure limit, so a small molecule at a reactor's pressure can be far slower, and a surface far faster. The rates aren't checked against measurements, and an error of 10 kJ/mol changes one 8-fold at 300 °C. The methods share their entropies, whose error can be tenfold too, and isn't in the spread.", "200 °C": {"log10_of_the_rate_per_s": {"ωB97M-V": -41.4, "PBE0-D3(BJ)": -40.1, "r²SCAN-D4": -40.5, "ωB97M(2)": -42.2, "CCSD(T)": -42.9}, "spread_across_methods_in_powers_of_ten": 2.8, "in_ωB97M-V": {"set_by": "the products' parting", "ΔH_kJ_per_mol": 531, "log10_of_the_prefactor_of_exp(−ΔH/RT)_per_s": 17.2}}, "300 °C": {"log10_of_the_rate_per_s": {"ωB97M-V": -31.3, "PBE0-D3(BJ)": -30.1, "r²SCAN-D4": -30.5, "ωB97M(2)": -31.8, "CCSD(T)": -32.4}, "spread_across_methods_in_powers_of_ten": 2.3, "in_ωB97M-V": {"set_by": "the products' parting", "ΔH_kJ_per_mol": 531, "log10_of_the_prefactor_of_exp(−ΔH/RT)_per_s": 17.1}}, "400 °C": {"log10_of_the_rate_per_s": {"ωB97M-V": -24.1, "PBE0-D3(BJ)": -23.1, "r²SCAN-D4": -23.4, "ωB97M(2)": -24.6, "CCSD(T)": -25.1}, "spread_across_methods_in_powers_of_ten": 2.0, "in_ωB97M-V": {"set_by": "the products' parting", "ΔH_kJ_per_mol": 531, "log10_of_the_prefactor_of_exp(−ΔH/RT)_per_s": 17.1}}}, "species": [{"species": "GeF(OH)3", "name": "fluorotrihydroxygermane", "formula": "H3FGeO3", "spin": "singlet", "starts_relaxed": {"by the learned potential": 32, "by DFT, until clearly higher": 5}, "in_PBE0-D3(BJ)": {"bonds_to_the_centre": [{"ligand": "F", "count": 1, "distances_Å": {"Ge–F": 1.724}, "bond_order": 0.63, "relaxed_force_constant_N_per_m": 413, "ligand's_intrinsic_charge_e": -0.56}, {"ligand": "OH", "count": 3, "distances_Å": {"Ge–O": 1.739}, "bond_order": 0.83, "relaxed_force_constant_N_per_m": 429, "ligand's_intrinsic_charge_e": -0.41}], "angles_degrees": {"F–Ge–O": [106, 110], "O–Ge–O": [108, 112]}, "centre's_charge_e": {"intrinsic": 1.78, "Bader": 2.56}, "dipole_moment_D": 1.0, "highest_filled_level_eV": -9.68, "orbital_gap_eV": 8.58, "zero_point_energy_kJ_per_mol": 114.4, "entropy_at_298_K_J_per_mol_K": 366, "strongest_harmonic_infrared_bands_[cm⁻¹,km/mol]": [[267, 120], [767, 133], [777, 141], [952, 103], [3900, 289]], "atoms_Å": "Ge 0.000 0.000 0.000; F -0.307 -1.603 -0.555; O -0.283 1.039 -1.366; H -0.219 0.567 -2.199; O -1.046 0.371 1.340; H -1.977 0.385 1.108; O 1.637 0.118 0.560; H 1.715 -0.053 1.502"}}, {"species": "Ge(OH)3", "name": "trihydroxogermanium", "formula": "H3GeO3", "spin": "doublet", "⟨S²⟩_in_ωB97M-V": 0.754, "starts_relaxed": {"by the learned potential": 32, "by DFT, until clearly higher": 5}, "in_PBE0-D3(BJ)": {"bonds_to_the_centre": [{"ligand": "OH", "count": 3, "distances_Å": {"Ge–O": 1.774}, "bond_order": 0.86, "relaxed_force_constant_N_per_m": 356, "ligand's_intrinsic_charge_e": -0.41}], "angles_degrees": {"O–Ge–O": [106, 107]}, "centre's_charge_e": {"intrinsic": 1.23, "Bader": 1.81}, "centre's_intrinsic_spin_population": 0.6, "dipole_moment_D": 1.75, "highest_filled_level_eV": -6.62, "orbital_gap_eV": 3.34, "zero_point_energy_kJ_per_mol": 104.8, "entropy_at_298_K_J_per_mol_K": 341, "strongest_harmonic_infrared_bands_[cm⁻¹,km/mol]": [[103, 74], [165, 206], [689, 267], [896, 196], [3886, 263]], "atoms_Å": "Ge 0.000 0.000 0.000; O 0.517 -0.869 1.458; H -0.095 -0.758 2.190; O 1.393 0.018 -1.099; H 1.736 -0.862 -1.277; O -0.280 1.682 0.490; H -0.374 2.276 -0.258"}}, {"species": "F", "name": "fluorine atom", "formula": "F", "smiles": "[F]", "spin": "doublet", "⟨S²⟩_in_ωB97M-V": 0.752}], "run_times": ["search over shapes, conformers and spins, with the learned potential OrbMol-v2, 2 runs (7 to 8 atoms): 53 to 54 s each on 4 vCPUs (AMD EPYC).", "PBE0-D3(BJ) relaxations and vibrations, in the DFT code, 3 runs (1 to 8 atoms): 4 to 316 s each on 4 vCPUs (AMD EPYC).", "single points in four functionals, with PBE0's charges and bond orders, in the DFT code, 3 runs (1 to 8 atoms): 3 to 58 s each on 4 vCPUs (AMD EPYC).", "CCSD(T) in a triple-zeta basis, and MP2 in a quadruple-zeta one, in the DFT code, 2 runs (7 to 8 atoms): 38 to 78 s each on 8 vCPUs (AMD EPYC).", "CCSD(T) in a triple-zeta basis, and MP2 in a quadruple-zeta one, in the DFT code (1 atoms): 4 s on 4 vCPUs (AMD EPYC).", "PBE0-D3(BJ) single points of the two unrelaxed fragments, in the DFT code (7 atoms): 6 s on 4 vCPUs (AMD EPYC)."]}